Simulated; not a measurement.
{"formula": "CaMgIn2Cl6", "space_group": "R-3", "property": "Bader charges", "method": {"name": "r²SCAN+rVV10, with Bader's analysis of the density", "program": "our DFT code", "known_error": "In our tests on over 100 crystals, our DFT code's and VASP's mean charges of an element differed by 0.01 e in the median, and by about 0.3 e at most, in perchlorates, where our DFT code's match a calculation with all the electrons."}, "notes": ["A Bader charge is not an oxidation state: in a salt it's usually smaller, and in an alloy it also counts how the atoms share the space.", "Our own script averages the atoms' charges, and gives any maximum of the density on a bond between two like atoms of a non-metal or metalloid to those atoms.", "The remaining notes are on the crystal's structure and ground state.", "The gap of a halide in r²SCAN+rVV10 is typically 25 to 35% too narrow, by our tests."], "caution": "The crystal's structure or ground state is in some doubt; see the notes after the results.", "structure": {"cell": {"a": 7.302, "c": 17.171}, "sites": [["Ca", "3a", 0, 0, 0], ["Mg", "3b", 0, 0, 0.5], ["In", "6c", 0, 0, 0.2637], ["Cl", "18f", 0.0206, 0.4463, 0.2502]], "relaxed_in": "r²SCAN+rVV10", "starting_structure": "a calculated one from the Alexandria database"}, "values": {"mean_charges_e": {"Ca": 1.59, "Mg": 1.75, "In": 0.82, "Cl": -0.83}, "mean_basin_volumes_Å3": {"Ca": 12.8, "Mg": 5.4, "In": 30.8, "Cl": 30.7}}, "ground_state": {"method": "r²SCAN+rVV10", "program": "our DFT code", "energy_above_hull_meV_per_atom": 24, "magnetic_order": "none"}, "notes_on_the_results": {"notes": ["The remaining notes are on the crystal's structure and ground state.", "The crystal's relaxation moved far from the starting structure.", "The crystal's relaxation began in space group R3 with 10 atoms in the primitive cell, and ended within 0.03 Å of the higher symmetry of space group R-3."]}, "run_times": {"this_property": ["Our DFT code, r²SCAN+rVV10 single point with Bader charges (10 atoms, 162 k-points): 45 s on 4 vCPUs (Intel Xeon)."]}}